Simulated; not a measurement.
{"formula": "TiW3", "space_group": "Fm-3m", "property": "dilute substitutional solute", "of": {"solute": "V"}, "method": {"name": "r²SCAN supercell, relaxed in a fixed cell and corrected for its strain", "program": "dft", "known_error": "In pure non-magnetic metals, plain r²SCAN missed 22 measured heats of solution by 0.13 eV on average and up to 0.5, 32 changes of volume by 0.6 Å³ and up to 3.8, with transition metals' the worst, and 18 bindings with a vacancy by 0.07 eV and up to 0.2, and all three heats at saturation were 0.3 to 0.7 eV too high; no compound was checked."}, "notes": ["One atom of V took the place of one of Ti or W in a supercell of 64 atoms that repeats every 10.9 Å, and the atoms were relaxed in the fixed cell. Each of three unlike sites was calculated.", "No site between the atoms was calculated. Each relaxation kept its starting symmetry, so a lower form with less would have been missed. Zero-point motion and the entropy of vibrations are left out.", "An element's sites are numbered in the order in which the structure lists them.", "The values leave out spin–orbit coupling."], "caution": "The crystal's structure or ground state is in some doubt; see the notes after the results.", "values": {"replaces": "Ti", "heat_of_solution_from_its_element_eV": -0.19, "chemical_potential_of_the_replaced_atom_for_that_heat_from_its_element_eV": 0.0, "heat_of_solution_at_saturation_eV": -0.11, "change_of_volume_Å3_per_solute_atom": -2.4}, "structure": {"cell": {"a": 6.32}, "sites": [["Ti", "4a", 0, 0, 0], ["W", "4b", 0.5, 0.5, 0.5], ["W", "8c", 0.25, 0.25, 0.25]], "relaxed_in": "r²SCAN", "starting_structure": "an ordered model of a disordered alloy, made by putting other elements into a structure from the Materials Project or the Crystallography Open Database and relaxing it with the learned potential PET-OMat"}, "ground_state": {"method": "r²SCAN", "program": "dft", "energy_above_hull_meV_per_atom": 35, "magnetic_order": "none"}, "notes_on_the_results": {"notes": ["Its heat of solution on Ti is −0.19 eV, counted from bcc V (space group Im-3m), so dissolving it gives off heat. That is for the growth of the host that favours the solute most, with a chemical potential, counted from the element at 0 K, of 0.00 eV for Ti, in equilibrium with solid TiW₄ from our own calculations. It would be −0.08 eV on W2 and 0.27 eV on W1, in the growth that favours each. At saturation the heat on Ti is −0.11 eV, with chemical potentials, counted from the elements at 0 K, of −0.08 eV for V and 0.00 eV for Ti, in equilibrium with solid TiW₄ from our own calculations and solid VW₂ from OQMD. That heat depends on how stable solid TiW₄ and solid VW₂ really are, for which only a predicted structure was used. With little or no cost even then, it may dissolve far beyond the dilute limit, or form a compound that isn't listed. The host lies 35 meV per atom above its competing phases, which set the chemical potentials. Its own atoms' are on average that much higher, and one element's may be several times that, which would shift the heats.", "Relaxing moves the nearest atoms: 14 W by 0.02 Å inwards on average. By the cell's stress and the host's bulk modulus, each atom of V would shrink the crystal by 2.4 Å³, or 15% of a mean atom's volume. The V has next to no moment.", "The remaining notes are on the crystal's structure and ground state.", "Another structure of this formula, one built by analogy with a form of TiMo₃, in space group Immm, lies 12 meV per atom below the crystal."]}, "run_times": {"this_property": ["Choice of a supercell: 2 s on 16 vCPUs (Intel Xeon).", "r²SCAN single point, 3 runs (4 atoms, 3,456 k-points): 7 to 8 s each on 4 vCPUs (AMD EPYC), summing to 23 s.", "r²SCAN single point, 6 runs (64 atoms): from 36 s (3×3×3 k-mesh, spin-polarised) to 3.3 min (6×6×6 k-mesh, spin-polarised) on 16 vCPUs (AMD EPYC), summing to 7.5 min.", "r²SCAN relaxation in a fixed cell, 11 runs (64 atoms, 3×3×3 k-mesh): from 18 s (3 steps) to 98 s (spin-polarised, 4 steps) on 16 vCPUs (AMD EPYC), summing to 8.1 min.", "Together these used 4.2 vCPU-hours.", "Its runs, timed or not, include those on the perfect crystal, but not any shared ones behind its elements' energies and its competing phases."]}}